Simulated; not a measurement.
{"formula": "Ga2SnSe4", "space_group": "Cccm", "property": "point defect", "of": {"defect": "Ga vacancy"}, "method": {"name": "r²SCAN+rVV10 supercell at one k-point, searched from several starting structures in PBEsol, corrected for its size, and set against HSE06's band edges", "program": "VASP 6.6.1, with our DFT code for the band edges and the permittivity, and pydefect 0.10.1 for the correction"}, "notes": ["The remaining notes are on the crystal's structure and ground state.", "The gap in r²SCAN+rVV10 is typically 20 to 30% too narrow, by our tests."], "caution": "Some of these results are doubtful; see the notes after them.", "values": {"stable_charges": null, "transition_levels": null, "formation_energy_with_fermi_level_at_valence_band_top_eV": null, "formation_energy_with_fermi_level_in_mid_gap_eV": null}, "structure": {"cell": {"a": 6.26, "b": 10.628, "c": 10.673}, "sites": [["Ga", "8l", 0.0017, 0.2622, 0], ["Sn", "4a", 0, 0, 0.25], ["Se", "8k", 0.25, 0.25, 0.1736], ["Se", "8l", 0.2325, 0.9227, 0]], "relaxed_in": "r²SCAN+rVV10", "starting_structure": "a calculated one from the Alexandria database"}, "ground_state": {"method": "r²SCAN+rVV10", "program": "our DFT code", "energy_above_hull_meV_per_atom": 38, "magnetic_order": "none"}, "notes_on_the_results": {"notes": ["By its imaginary polar vibration the perfect crystal would distort at 0 K, and these numbers are for the undistorted form.", "Charges from +3 to −3 were calculated, in a supercell of 56 atoms whose images lie 12.3 Å apart. There, at one mean-value k-point, away from Γ, VASP relaxed 33 defect structures with PBEsol, and then, with r²SCAN+rVV10, the best at each charge that the defect held. A relaxation stops, often at its first step in the second functional, once it is predicted to gain under 4 meV more in the first or 8 meV in the second, and that gain is counted. One that runs out of steps may have up to 50 meV left. The size correction (after Kumagai and Oba) uses a static permittivity taken as 75 to over 200 by axis. In our DFT code's perturbation theory with r²SCAN a polar vibration is imaginary, at 39i cm⁻¹, so the crystal has no static permittivity of its own, and that vibration is taken as real and very soft.", "The band edges are HSE06's, by our DFT code, 2.0 eV apart. Aligned by the mean electrostatic potential, HSE06's valence-band top lies 0.18 eV below r²SCAN+rVV10's, and its conduction-band bottom 0.22 eV above r²SCAN+rVV10's, whose gap is 1.62 eV with the supercell's settings. These values leave out spin–orbit coupling, which narrows the ground state's gap by 0.03 eV. Unless it is said below, a deep level stays put while those edges move, so its depth changes by that edge's shift.", "The defect's levels aren't settled, since the perfect crystal itself gains by the distortion that the defect sets off.", "What follows is what came out all the same, and none of it is settled. Started from the distortion around one of the defect's states, the perfect supercell falls by 0.12 eV in PBEsol, and each state's energy may hold a gain of that kind. As the Fermi level rises through the gap, the defect's charge goes from +2 to +1, then −3. (+2/+1) lies 0.13 eV above the valence-band top and 1.88 eV below the conduction-band bottom. (+1/−3) isn't settled: at a charge of 0, its hole might trap itself in so polar a crystal, and no distortion that would trap it was calculated. The charge of +1 may not be stable at all, since the state at a charge of 0 may lie lower.", "At a charge of −3, its 4 nearest Se (at first 2.40 to 2.45 Å away) move by up to 0.3 Å outwards. At a charge of +1, one Se atom nearby moves 1.6 Å towards the site, and then has 2 Se at 2.37 to 2.41 Å. At a charge of +2, with one unpaired electron and 63% of the atoms' spin on three Se, one Se atom nearby moves 2.3 Å, into the empty site, and then has 3 Se at 2.46 to 2.58 Å.", "At a charge of −1 it can rearrange, but the best such structure that was found misses being stable by 0.12 eV where it comes nearest: its 4 nearest Se (at first 2.40 to 2.45 Å away) move by up to 0.4 Å outwards and 0.7 Å inwards, and two Se have formed a bond of 2.45 Å.", "Formation energy, not settled: −0.42 eV with the Fermi level in mid-gap (1.20 eV at the valence-band top and −3.45 eV at the conduction-band bottom), under the conditions of growth that favour the defect most, with a chemical potential, counted from the element at 0 K, of −1.21 eV for Ga, in equilibrium with solid Ga₄SnSe₇, solid Ga₂Sn₂Se₅ (structure by analogy) and solid SnSe₂ from the Materials Project. Under the conditions that favour it least, it costs 0.65 eV more. Where the energy is below zero, the defect would form until it had moved the Fermi level. These energies put the crystal 38 meV per atom above its competing phases of other formulas, so it is taken as level with them, which narrows the chemical potentials' range or fixes them.", "At a charge of −1 or above, the vacancy's holes can bond the anions around it in many ways. So further starting structures brought those anions together, or moved one towards the empty site. The most promising new structures, if any, were also relaxed in r²SCAN+rVV10, and count where it finds them clearly lower. A still lower one isn't ruled out. That near the valence-band top, and at so high a charge, (+2/+1) may not lie in the gap at all, given the error of the correction for the cell's size.", "These further numbers aren't settled. States at a charge of +3 and 0 aren't counted, since this method can't put a further, loosely held hole on the same footing as the trapped first one. If they are counted, then by r²SCAN+rVV10's own states, at +3, +2, +1, 0, −1 and −3, without the trapped one, (0/−1) lies 0.35 eV inside the valence band, and (+3/−3) lies 0.33 eV above the valence-band top. A carrier in a wide orbital is counted from its band edge there, and moves with it from r²SCAN to HSE06. The energy of so spread a hole depends on the cell. At its one k-point, the perfect crystal's highest filled level lies 0.07 eV below the valence-band top. The distortion that traps the hole costs 0.44 eV, so that its light would peak at 1.46 eV.", "At a charge of +2 it has in effect become Se on Ga's site beside a vacancy of Se. No barrier to that change was calculated, so a plain vacancy may persist, with other levels. Only the nearest neighbours are listed, so longer bonds may be left out."], "on_the_method": {"known_error": "This sort of defect wasn't checked systematically, but donors' levels deeper than 0.1 eV were 0.4 eV from measured ones on average, and anion vacancies' 0.6 eV; formation energies were 0.5 eV off for Schottky and Frenkel pairs, nearly all in halides, and a like calculation of neutral oxygen vacancies was 0.8 eV off."}}, "run_times": {"this_property": ["Our DFT code, r²SCAN single point, 2 runs (14 atoms): 9 s (32 k-points) and 16 s (108 k-points) on 4 vCPUs (AMD EPYC).", "Our DFT code, r²SCAN single point with band energies (14 atoms, 32 k-points, bands at 55 k-points): 11 s on 16 vCPUs (AMD EPYC).", "Our DFT code, r²SCAN single point with band energies, 2 runs (14 atoms): 22 s (75 k-points, bands at 4 k-points) and 31 s (32 k-points, bands at 32 k-points) on 4 vCPUs.", "Our DFT code, HSE06 single point with band energies (14 atoms, 32 k-points, bands at 4 k-points): 2.0 min on 16 vCPUs (AMD EPYC).", "Our DFT code, r²SCAN DFPT Γ-point phonons, permittivity and Born charges with their ground state (14 atoms, 48 k-points, 144-point k-mesh for the density and further k-points of its own for the field's response): 2.0 min on 16 vCPUs (AMD EPYC).", "pydefect, finite-size charge corrections, 47 runs: 2 to 4 s each on 4 vCPUs (AMD EPYC), summing to 1.9 min.", "Its runs, timed or not, include those on the perfect crystal, and any on an element, but not those behind its hull of competing phases."]}}